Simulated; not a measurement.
{"formula": "InPS4", "space_group": "I-4", "property": "point defect", "of": {"defect": "interstitial S"}, "method": {"name": "r²SCAN supercell at one k-point, searched from several starting structures in PBEsol, corrected for its size, and set against HSE06's band edges", "program": "VASP 6.6.1, with our DFT code for the band edges and the permittivity, and pydefect 0.10.1 for the correction", "known_error": "This sort of defect wasn't checked systematically, but donors' levels deeper than 0.1 eV were 0.4 eV from measured ones on average, and anion vacancies' 0.6 eV; formation energies were 0.5 eV off for Schottky and Frenkel pairs, nearly all in halides, and a like calculation of neutral oxygen vacancies was 0.8 eV off."}, "notes": ["Charges from +2 to −2 were calculated, in a supercell of 48 atoms whose images lie 11.5 Å apart. There, at one mean-value k-point, away from Γ, VASP relaxed 16 defect structures with PBEsol, and then, with r²SCAN, the best at each charge that the defect held. A relaxation stops, often at its first step in the second functional, once it is predicted to gain under 4 meV more in the first or 8 meV in the second, and that gain is counted. One that runs out of steps may have up to 50 meV left. The size correction (after Kumagai and Oba) uses a static permittivity of 7.6 to 10.1 by axis.", "The remaining notes are on the crystal's structure and ground state.", "The gap in r²SCAN is typically 20 to 30% too narrow, by our tests."], "caution": "The crystal's structure or ground state is in some doubt; see the notes after the results.", "values": {"host_band_gap_eV": 3.5, "stable_charges": [2, 1, 0, -2], "transition_levels": [{"charges": "+2/+1", "above_valence_band_eV": 0.69, "below_conduction_band_eV": 2.81}, {"charges": "+1/0", "above_valence_band_eV": 0.78, "below_conduction_band_eV": 2.71}, {"charges": "0/-2", "above_valence_band_eV": 2.89, "below_conduction_band_eV": 0.61}], "formation_energy_with_fermi_level_at_valence_band_top_eV": {"+2": -0.46, "+1": 0.23, "0": 1.01, "-1": 4.19, "-2": 6.79}, "formation_energy_with_fermi_level_in_mid_gap_eV": 1.01, "growth_for_these_energies": {"favours_the_defect": "most", "chemical_potentials_from_elements_at_0_K_eV": {"S": 0.0}, "in_equilibrium_with": ["elemental S"]}, "opposite_growth": {"chemical_potentials_from_elements_at_0_K_eV": {"S": -0.09}, "in_equilibrium_with": ["solid In₂S₃ from the Materials Project", "solid In₄(P₂S₆)₃ from the Materials Project"], "adds_to_formation_energy_eV": 0.09}, "unpaired_electrons": {"+2": 0, "+1": 1, "0": 0, "-2": 0}, "capture_of_a_carrier": {"charge_before": -2, "captures": "hole", "zero_phonon_line_eV": 2.6, "relaxation_energy_eV": 0.94, "mean_phonon_energy_meV": null, "huang_rhys_factor": null, "classical_barrier_to_nonradiative_capture_eV": null, "emission_peak_if_radiative_eV": 1.66, "emission_width_at_300_K_eV": 0.53}}, "structure": {"cell": {"a": 5.757, "c": 9.043}, "sites": [["In", "2a", 0, 0, 0], ["P", "2c", 0, 0.5, 0.25], ["S", "8g", 0.1953, 0.2688, 0.3693]], "relaxed_in": "r²SCAN", "starting_structure": "a measured one from the Crystallography Open Database"}, "ground_state": {"method": "r²SCAN", "program": "our DFT code", "energy_above_hull_meV_per_atom": 0, "magnetic_order": "none"}, "notes_on_the_results": {"notes": ["Aligned by the mean electrostatic potential, HSE06's valence-band top lies 0.42 eV below r²SCAN's, and its conduction-band bottom 0.18 eV above r²SCAN's, whose gap is 2.89 eV with the supercell's settings. Unless it is said below, a deep level stays put while those edges move, so its depth changes by that edge's shift.", "The level (0/−2) takes more than one electron at once (negative U), and there the charge −1 lies 0.29 eV higher.", "At a charge of −2, it has 1 P at 2.08 Å and 1 In at 2.55 Å, and one S atom has moved 1.1 Å away from it. At a charge of 0, it has 1 S at 2.05 Å and 1 In at 2.45 Å, and one S atom has moved 0.7 Å away from it. At a charge of +1, with one unpaired electron and 55% of the atoms' spin on one S, it has 1 S at 1.98 Å. At a charge of +2, it has 2 S at 2.01 to 2.15 Å, and one In atom has moved 1.0 Å away from it.", "At a charge of −2 the defect can capture a hole from the valence-band top, which frees 2.60 eV. The atoms then rearrange, by 36.5 amu^½ Å in mass-weighted distance, and give 0.94 eV to phonons, so the emission peaks at 1.66 eV. Of that relaxation, 0.17 eV is the correction for the cell's size, mostly for the ions' polarisation beyond it. The motion and its forces are only those within the cell. An atom moves by 1.5 Å or more, so that distance is too long if a like site lies nearer. By the forces that set off that motion, the phonons' mean energy is 15 meV, and so the Huang–Rhys factor is 63. That makes the band 0.28 eV wide at half its height in the cold, and 0.53 eV at 300 K. The two states' parabolas cross 0.73 eV up, which is the classical barrier to capture without light. Any error in HSE06's gap passes into these energies. This capture is at the level (−1/−2), 2.60 eV above the valence-band top and 0.90 eV below the conduction-band bottom. That isn't among the levels above, since the state at a charge of −1 misses being stable by 0.29 eV where it comes nearest. In that state, with one unpaired electron and 41% of the atoms' spin on one In, it has 1 S at 2.04 Å and 1 In at 2.45 Å, and one S atom has moved 0.8 Å away from it. One pair of parabolas doesn't describe so long a move, so the phonons' energy, the Huang–Rhys factor and the barrier can't be trusted. In our tests in GaN, this method's emission peaks were 0.15 to 0.9 eV too low.", "With the Fermi level less than 0.23 eV above the valence-band top, or less than 0.10 eV below the conduction-band bottom, its energy is below zero, so it would form until it had pushed the Fermi level back.", "By this method, the last electron at a charge of −2 is bound hardly more deeply, if at all, than one that traps itself in the perfect crystal, which gains 0.51 eV with its self-interaction avoided. So it may belong or pass to the host, and that charge may not be stable. The charge +1 is stable by only 0.05 eV, which is within this method's error, so it may not be stable at all. Each charge's spin was chosen at a k-point that splits degenerate levels, and in PBEsol unless another came close there, so a higher one may be the true one. Only its likeliest places were calculated, so a lower one may have been missed. Only the nearest neighbours are listed, so longer bonds may be left out. HSE06 often makes so wide a gap too narrow, by a few tenths of an eV or, in the widest, by over 2 eV, so levels may lie further from one edge or both than is given, and one just inside the true gap may be missed. The edges' error also passes into the formation energies of charged states, and of those with a shallow or localised carrier.", "The remaining notes are on the crystal's structure and ground state.", "Learned potentials relaxed some other structures of this formula and put them higher, and DFT didn't calculate them, so one may still be lower."]}, "run_times": {"this_property": ["Our DFT code, r²SCAN single point (6 atoms, 4×4×4 k-mesh): 6 s on 4 vCPUs (AMD EPYC).", "Our DFT code, HSE06 single point with band energies (6 atoms, 4×4×4 k-mesh, bands at 1 k-point): 15 s on 16 vCPUs (AMD EPYC).", "Our DFT code, r²SCAN single point with band energies (6 atoms, 5×5×5 k-mesh, bands at 4 k-points): 7 s on 4 vCPUs (AMD EPYC).", "Our DFT code, r²SCAN DFPT Γ-point phonons, permittivity and Born charges with their ground state (6 atoms, 5×5×5 k-mesh, further k-points of its own for the field's response): 17 s on 16 vCPUs (AMD EPYC).", "pydefect, finite-size charge corrections, 26 runs: 2 to 3 s each on 4 vCPUs (AMD EPYC), summing to 61 s.", "Its runs, timed or not, include those on the perfect crystal, and any on an element, but not those behind its hull of competing phases."]}}